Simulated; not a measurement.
{"formula": "Ag3Ga3SiSe8", "space_group": "P-4", "property": "electric field gradients and quadrupole couplings", "method": {"name": "r²SCAN+rVV10", "program": "dft", "known_error": "In our tests on 74 crystals, 83 quadrupole couplings of various elements lay typically 10% from the measured ones, and within 25% four times in five, though small ones can be far off."}, "notes": ["The gradients are for atoms at rest. Vzz is the tensor's principal value of largest size. A coupling is the size of eQVzz/h, for the isotope's tabulated quadrupole moment Q (Stone, IAEA, INDC(NDS)-0833, 2021). A site's number counts its element's sites in the structure's order.", "The remaining notes are on the crystal's structure and ground state.", "r²SCAN+rVV10 puts Cu's and Ag's filled d levels too high, so such a compound's gap is typically 0.6 to 1.1 eV too narrow, and can close."], "caution": "Some of these results are doubtful; see the notes after them.", "values": {"sites": {"Ag1": {"Vzz_1e21_V_per_m2": 4.52, "asymmetry": 0.0}, "Ag2": {"Vzz_1e21_V_per_m2": 4.29, "asymmetry": 0.23}, "Ga1": {"Vzz_1e21_V_per_m2": -0.129, "asymmetry": 0.0, "Vzz_axis": "along c", "isotope": "69Ga", "quadrupole_coupling_size_MHz": 0.534, "highest_NQR_line_MHz": 0.267}, "Ga2": {"Vzz_1e21_V_per_m2": 0.119, "asymmetry": 0.56, "Vzz_axis": "at right angles to c", "isotope": "69Ga", "quadrupole_coupling_size_MHz": 0.494, "highest_NQR_line_MHz": 0.26}, "Si": {"Vzz_1e21_V_per_m2": 1.0, "asymmetry": 0.0}, "Se1": {"Vzz_1e21_V_per_m2": -24.4, "asymmetry": 0.84}, "Se2": {"Vzz_1e21_V_per_m2": -18.2, "asymmetry": 0.8}}}, "structure": {"cell": {"a": 5.967, "c": 10.415}, "sites": [["Ag", "1a", 0, 0, 0], ["Ag", "2g", 0, 0.5, 0.2648], ["Ga", "1c", 0.5, 0.5, 0], ["Ga", "2g", 0, 0.5, 0.7375], ["Si", "1b", 0, 0, 0.5], ["Se", "4h", 0.2226, 0.2548, 0.6032], ["Se", "4h", 0.2504, 0.7192, 0.8683]], "relaxed_in": "r²SCAN+rVV10", "starting_structure": "a guess, made by putting other elements into another crystal's structure, and relaxing or resizing it with learned potentials"}, "ground_state": {"method": "r²SCAN+rVV10", "program": "dft", "energy_above_hull_meV_per_atom": 3, "magnetic_order": "none"}, "notes_on_the_results": {"notes": ["By Löwdin's projections, Ga1's p orbital along the axis of Vzz holds 0.58 electrons, and the two across it 0.57 each on average; Ga2's p orbital along the axis of Vzz holds 0.57 electrons, and the two across it 0.58 each on average. These counts move charge from anions to cations, so they compare only between sites with like neighbours, and to about 0.03 electron. In our tests an imbalance of under 0.2 electron followed the gradient poorly.", "Where the asymmetry is near 1, Vzz's sign and axis say little."]}, "run_times": {"this_property": ["r²SCAN+rVV10 single point with electric field gradients (15 atoms, 100 k-points): 38 s on 4 vCPUs (AMD EPYC).", "r²SCAN+rVV10 single point (15 atoms, 100 k-points): 58 s on 4 vCPUs (AMD EPYC).", "Together these used 6.4 vCPU-minutes."]}}